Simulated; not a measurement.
{"material": "amorphous SiO₂/largely crystalline HfO₂ with an oxide layer of 50% Na and 50% Tc, at 10.9×10¹⁴ cations/cm²", "family": "thinner and thicker dipole layers between amorphous silica and largely crystalline hafnia", "design": {"dopant": "Na", "codopant": "Tc", "share": 50, "cations": 12}, "added_cations_1e14_per_cm2": {"Na": 5.44, "Tc": 5.44}, "method": "Learned potentials made this structure. NEP89 quenched the two films, and PET-MAD relaxed them, and then, with every mass set to 25 u, melted the middle of the stack at 5000 K, held it at 3200 K for 4.5 ps, cooled it to 1400 K in 9 ps and then to 100 K, and relaxed it. r²SCAN at 500 eV (PAW, Γ point, dipole correction) then relaxed it for up to 12 steps, towards 0.12 eV/Å. Atoms tagged 0 stayed where the potentials put them, and those tagged 2 moved as one body. The undoped stacks' and crystalline oxides' values were calculated beforehand in the DFT code, with the same PAW files. A threshold shift is the vacuum step of a blank, which is the same stack with a layer of HfO₂, less this stack's. In trials with Tc alone, at eight cations a cell, no chain of bonds joined the silica to the hafnia in 8 of 11 cells. The shift of such a cell is that of two separate faces with the oxide between them, and not of a bonded gate stack. The blank's layer has as many cations as this one. What HSE06 adds to the blank is taken from a blank with eight. No cell was tested for whether bonds still join the silica to the hafnia.", "check_against_measurements": "At this dose the method failed its check. With La, Al and Y, mean shifts from the blank were 0.37 V off, where predicting no shift gives 0.29, though the three came out in the measured order. From the stack with no layer, which wasn't the check's zero, they were 0.20 V off. The measured values were interpolated or scaled from other doses, and the other elements and quantities are unchecked at this one. No measured shift was compared for Na. No measured shift was compared for Tc.", "limits": "There is no silicon channel, gate metal or fixed charge, and the layer was put at the interface by hand. The potentials have no explicit long-range electrostatics. PET-MAD's energies favour large dipoles more than r²SCAN's do, so it probably exaggerates differences between layers. The slab's free faces can set its gap. The melt's height is fixed by an assumed volume for each oxide, which the added thickness mostly repeats.", "note": "This is one small glass. Its step scatters from glass to glass by 0.6 to 1.2 V, depending on the layer, so only the mean of many is a prediction. A state's shares are as the DFT code divides it among the atoms, and another division would give other shares.", "zero_of_the_shifts": "The blank only adds HfO₂ to HfO₂, which should shift nothing, yet its vacuum step lies 0.41 ± 0.05 V from that of the stack with no layer, for an unknown cause. So the zero of these shifts is unsure by about that much, and those from the blank were mostly more negative than the measured ones.", "left_out_of_the_mean_because": "the gap was under 0.2 eV", "r2SCAN": {"vacuum_step_hafnia_less_silica_eV": 0.963, "slab_gap_eV": 0.067, "highest_filled_state_shares": {"O": 0.94, "Si": 0.0, "Hf": 0.06, "Tc": 0.0, "Na": 0.0}, "lowest_empty_state_shares": {"O": 0.47, "Si": 0.01, "Hf": 0.0, "Tc": 0.52, "Na": 0.0}, "threshold_shift_V": -2.431, "largest_force_left_eV_per_angstrom": 0.61, "dopants": {"Na": {"effective_coordination_number": 4.69, "oxygen_bond_angstrom": 2.38, "share_of_its_oxygens_on_Si": 0.45, "share_of_its_oxygens_on_Hf": 0.24}, "Tc": {"effective_coordination_number": 3.89, "oxygen_bond_angstrom": 1.731, "share_of_its_oxygens_on_Si": 0.16, "share_of_its_oxygens_on_Hf": 0.16}}, "Si_O_Si_bridges": 45, "oxygens_on_one_Si": 6, "O_O_bonds": 0}, "structure_from_the_learned_potentials": {"cell_angstrom": [10.5, 10.5, 32.0], "elements": "O O Si O O O O O O O Si O O O Si Si O O Si Si O O Si Si O O Si O Si Si O Si Si Si Si Si O Si Si O Si O Si O O O O O Si O O O O O O Si O O O O O O O Si O O Si O O O O O O Hf Hf Hf O O O Hf O O O O O Hf O O O Hf Hf Hf O O O Hf O O O O O Hf O O O O O O O Hf O O O O Hf O Hf O O Hf Hf O O O Hf O O O O O Hf O Hf Hf Hf Hf O Hf O O O Hf O Hf O Tc Na O Na O O Tc O O O O Tc O O O O O O O O O O O O Na O Na Na Tc O O Tc Na Tc O", "tags": "101000101101001011110110100000111000111111111010111100001000001000010111221122212111221111121222212112122121221211111212211122222221111211122221111111111111111111111111111111111111", "positions_angstrom": [[8.44, 8.758, 9.995], [10.096, 2.97, 6.047], [2.376, 10.407, 11.074], [10.276, 7.886, 8.17], [8.275, 9.634, 7.526], [0.673, 5.413, 7.288], [7.801, 3.187, 10.053], [6.567, 9.819, 5.382], [1.238, 6.432, 9.727], [1.427, 0.401, 12.269], [7.968, 6.648, 6.396], [6.392, 4.485, 13.209], [10.433, 0.871, 7.591], [6.603, 4.826, 8.388], [7.875, 4.845, 12.591], [10.237, 1.318, 6.036], [3.717, 4.105, 12.891], [10.076, 1.326, 13.575], [7.596, 9.475, 11.233], [0.497, 6.028, 11.074], [8.426, 7.992, 5.54], [3.418, 1.117, 10.632], [5.209, 3.716, 12.407], [3.906, 7.888, 7.946], [10.222, 7.234, 11.798], [9.047, 0.356, 5.412], [1.273, 0.52, 8.422], [5.052, 3.951, 6.566], [8.095, 9.594, 5.914], [8.754, 8.41, 8.478], [5.968, 9.226, 11.02], [4.588, 8.346, 10.975], [3.075, 2.382, 9.658], [2.573, 0.771, 5.882], [4.541, 2.48, 7.017], [5.128, 10.182, 6.047], [3.291, 9.204, 11.609], [10.141, 2.54, 12.514], [9.178, 7.524, 13.007], [8.878, 3.584, 12.791], [6.758, 4.434, 9.976], [4.667, 7.006, 11.773], [2.303, 4.09, 12.086], [2.683, 3.661, 10.56], [1.701, 5.602, 12.094], [2.347, 10.496, 7.318], [8.42, 6.121, 13.41], [4.578, 6.407, 7.797], [9.419, 3.433, 10.014], [10.103, 2.264, 10.89], [7.463, 5.426, 11.081], [7.832, 0.492, 11.427], [7.896, 7.128, 7.965], [5.435, 1.147, 6.729], [3.135, 2.264, 6.221], [9.962, 4.317, 7.009], [9.921, 8.061, 14.303], [4.354, 2.448, 8.623], [2.32, 7.533, 7.707], [6.473, 6.124, 6.038], [8.878, 5.3, 6.286], [1.109, 0.936, 5.201], [4.161, 8.418, 9.411], [0.96, 6.769, 8.182], [9.624, 3.639, 8.456], [4.681, 8.892, 6.932], [5.628, 5.337, 7.189], [1.751, 2.032, 8.829], [3.78, 10.468, 5.123], [10.001, 4.806, 10.716], [1.126, 3.222, 12.762], [1.404, 10.114, 9.76], [5.686, 5.706, 24.867], [6.94, 2.204, 26.448], [0.742, 2.344, 22.764], [3.218, 3.982, 21.719], [8.409, 5.708, 25.053], [5.686, 2.205, 24.866], [5.648, 0.455, 26.823], [5.872, 9.226, 22.649], [5.647, 7.461, 26.822], [9.738, 7.734, 23.077], [10.073, 9.619, 21.043], [7.205, 2.267, 20.912], [0.394, 3.957, 26.814], [9.525, 7.457, 25.341], [4.692, 6.876, 14.989], [7.016, 7.541, 22.844], [4.616, 3.906, 23.219], [1.046, 8.657, 19.697], [8.585, 0.523, 21.44], [6.943, 9.203, 26.448], [9.697, 0.45, 23.197], [3.161, 2.207, 25.062], [5.689, 9.202, 24.865], [9.523, 3.956, 25.34], [0.394, 0.456, 26.815], [4.897, 5.649, 21.197], [8.41, 9.206, 25.054], [4.54, 0.487, 23.186], [9.375, 4.166, 19.538], [4.273, 7.459, 25.352], [9.253, 3.294, 16.925], [8.09, 7.455, 26.871], [2.835, 3.957, 26.874], [1.828, 8.31, 21.73], [5.647, 3.959, 26.823], [1.952, 3.829, 23.164], [8.088, 3.957, 26.867], [1.685, 9.205, 26.448], [7.077, 3.902, 22.898], [0.393, 7.456, 26.815], [4.508, 9.258, 21.132], [9.736, 3.828, 23.156], [6.094, 5.752, 22.763], [9.148, 1.282, 18.84], [0.544, 9.315, 22.844], [0.436, 5.701, 24.858], [2.224, 10.318, 19.853], [1.687, 5.704, 26.447], [6.942, 5.707, 26.448], [4.475, 7.452, 23.128], [7.088, 0.497, 22.855], [4.728, 2.104, 21.168], [9.524, 0.457, 25.342], [3.158, 9.209, 25.062], [2.834, 0.457, 26.877], [3.159, 5.708, 25.061], [0.433, 2.204, 24.86], [8.09, 0.455, 26.87], [4.274, 0.457, 25.354], [0.975, 7.007, 16.11], [3.474, 7.207, 21.2], [3.181, 0.524, 21.419], [8.676, 7.651, 21.397], [4.275, 3.959, 25.351], [6.568, 5.776, 16.807], [5.94, 2.175, 22.826], [9.932, 7.335, 19.839], [0.435, 9.202, 24.86], [8.406, 2.206, 25.054], [1.687, 2.206, 26.446], [2.833, 7.457, 26.876], [8.605, 3.868, 21.561], [1.795, 0.451, 22.854], [5.687, 2.613, 19.462], [2.973, 7.281, 13.306], [10.484, 10.156, 15.508], [6.169, 7.296, 13.359], [5.43, 3.868, 10.781], [4.255, 3.505, 19.195], [10.399, 8.309, 16.182], [1.94, 9.253, 14.131], [1.004, 2.81, 18.35], [7.994, 8.502, 12.526], [5.174, 8.054, 17.48], [5.78, 1.218, 14.329], [7.892, 5.759, 21.261], [9.826, 2.175, 21.246], [4.979, 2.015, 15.571], [3.832, 5.604, 17.318], [5.412, 2.115, 12.724], [2.719, 7.632, 19.346], [5.216, 10.125, 14.232], [0.545, 9.024, 17.686], [8.928, 7.736, 16.779], [2.185, 2.322, 21.161], [7.406, 1.202, 14.707], [6.842, 3.616, 18.731], [4.131, 9.528, 18.724], [2.332, 5.575, 21.02], [2.1, 5.326, 18.737], [6.053, 1.292, 10.468], [5.064, 6.567, 16.647], [7.465, 9.279, 21.055], [5.562, 1.169, 18.593], [1.085, 0.24, 14.164], [8.327, 5.901, 18.414], [9.811, 2.822, 18.444], [2.118, 1.342, 14.862]]}, "structure_after_r2SCAN": {"cell_angstrom": [10.5, 10.5, 32.0], "elements": "O O Si O O O O O O O Si O O O Si Si O O Si Si O O Si Si O O Si O Si Si O Si Si Si Si Si O Si Si O Si O Si O O O O O Si O O O O O O Si O O O O O O O Si O O Si O O O O O O Hf Hf Hf O O O Hf O O O O O Hf O O O Hf Hf Hf O O O Hf O O O O O Hf O O O O O O O Hf O O O O Hf O Hf O O Hf Hf O O O Hf O O O O O Hf O Hf Hf Hf Hf O Hf O O O Hf O Hf O Tc Na O Na O O Tc O O O O Tc O O O O O O O O O O O O Na O Na Na Tc O O Tc Na Tc O", "tags": "101000101101001011110110100000111000111111111010111100001000001000010111221122212111221111121222212112122121221211111212211122222221111211122221111111111111111111111111111111111111", "positions_angstrom": [[8.491, 8.943, 9.973], [10.096, 2.97, 6.047], [2.373, 10.402, 11.078], [10.276, 7.886, 8.17], [8.275, 9.634, 7.526], [0.673, 5.413, 7.288], [7.792, 3.149, 10.02], [6.567, 9.819, 5.382], [1.239, 6.404, 9.718], [1.4, 0.371, 12.25], [7.968, 6.648, 6.396], [6.402, 4.428, 13.192], [10.433, 0.871, 7.591], [6.603, 4.826, 8.388], [7.892, 4.775, 12.606], [10.237, 1.318, 6.036], [3.773, 3.877, 12.856], [10.079, 1.286, 13.536], [7.525, 9.342, 11.263], [0.552, 5.947, 11.076], [8.426, 7.992, 5.54], [3.4, 1.116, 10.622], [5.289, 3.563, 12.362], [3.906, 7.888, 7.946], [10.258, 7.136, 11.802], [9.047, 0.356, 5.412], [1.273, 0.52, 8.422], [5.052, 3.951, 6.566], [8.095, 9.594, 5.914], [8.754, 8.41, 8.478], [5.987, 9.138, 10.781], [4.577, 8.327, 10.941], [3.071, 2.374, 9.647], [2.573, 0.771, 5.882], [4.541, 2.48, 7.017], [5.128, 10.182, 6.047], [3.325, 9.215, 11.594], [10.17, 2.489, 12.473], [9.18, 7.416, 12.988], [8.89, 3.503, 12.758], [6.766, 4.428, 9.976], [4.68, 6.991, 11.737], [2.362, 4.02, 12.071], [2.688, 3.67, 10.513], [1.774, 5.541, 12.085], [2.347, 10.496, 7.318], [8.498, 6.002, 13.458], [4.578, 6.407, 7.797], [9.418, 3.394, 10.009], [10.052, 2.17, 10.854], [7.532, 5.377, 11.082], [7.543, 0.326, 11.859], [7.896, 7.128, 7.965], [5.435, 1.147, 6.729], [3.135, 2.264, 6.221], [9.962, 4.317, 7.009], [9.899, 8.165, 14.192], [4.354, 2.448, 8.623], [2.32, 7.533, 7.707], [6.473, 6.124, 6.038], [8.878, 5.3, 6.286], [1.109, 0.936, 5.201], [4.077, 8.418, 9.404], [0.96, 6.769, 8.182], [9.624, 3.639, 8.456], [4.681, 8.892, 6.932], [5.628, 5.337, 7.189], [1.748, 2.035, 8.809], [3.78, 10.468, 5.123], [10.066, 4.72, 10.722], [1.145, 3.169, 12.693], [1.41, 10.107, 9.749], [4.715, 5.996, 24.942], [5.97, 2.494, 26.523], [-0.257, 2.614, 22.83], [2.213, 4.227, 21.785], [7.438, 5.998, 25.128], [4.716, 2.495, 24.941], [4.678, 0.745, 26.898], [4.928, 9.519, 22.729], [4.676, 7.751, 26.897], [8.789, 8.008, 23.16], [9.118, 9.83, 21.135], [6.052, 2.765, 20.884], [-0.577, 4.247, 26.889], [8.554, 7.747, 25.416], [4.278, 7.001, 14.91], [6.074, 7.812, 22.924], [3.64, 4.226, 23.268], [0.155, 8.872, 19.86], [7.639, 0.728, 21.445], [5.972, 9.493, 26.523], [8.738, 0.725, 23.248], [2.19, 2.497, 25.137], [4.718, 9.492, 24.939], [8.552, 4.246, 25.415], [-0.576, 0.746, 26.89], [4.022, 6.002, 21.243], [7.44, 9.496, 25.129], [3.578, 0.754, 23.265], [8.297, 4.214, 19.488], [3.302, 7.749, 25.427], [8.179, 2.824, 17.159], [7.119, 7.745, 26.946], [1.864, 4.247, 26.949], [0.875, 8.555, 21.82], [4.676, 4.249, 26.898], [0.963, 4.086, 23.236], [7.117, 4.247, 26.941], [0.715, 9.495, 26.523], [6.123, 4.194, 22.983], [-0.578, 7.746, 26.89], [3.562, 9.531, 21.218], [8.768, 4.093, 23.195], [5.139, 6.044, 22.867], [7.763, 1.156, 19.289], [-0.411, 9.603, 22.946], [-0.534, 5.991, 24.933], [1.249, 10.567, 19.938], [0.716, 5.994, 26.522], [5.971, 5.997, 26.522], [3.526, 7.733, 23.212], [6.1, 0.849, 22.795], [3.665, 2.361, 21.277], [8.553, 0.747, 25.417], [2.188, 9.499, 25.137], [1.863, 0.747, 26.952], [2.188, 5.998, 25.136], [-0.538, 2.494, 24.935], [7.119, 0.745, 26.944], [3.304, 0.747, 25.428], [0.718, 7.141, 16.323], [2.575, 7.478, 21.32], [2.204, 0.807, 21.503], [7.736, 7.923, 21.492], [3.304, 4.249, 25.426], [6.038, 6.348, 16.964], [4.918, 2.494, 22.891], [9.007, 7.598, 19.891], [-0.535, 9.492, 24.935], [7.436, 2.496, 25.129], [0.717, 2.496, 26.521], [1.862, 7.747, 26.95], [7.612, 4.176, 21.628], [0.834, 0.722, 22.936], [4.65, 2.958, 19.53], [2.885, 7.363, 13.166], [10.46, 10.172, 15.52], [6.061, 7.133, 13.492], [5.424, 3.92, 10.748], [3.204, 3.904, 19.437], [10.025, 8.323, 16.195], [2.008, 9.304, 14.111], [-0.208, 2.348, 18.697], [7.926, 8.225, 12.388], [4.253, 8.445, 17.327], [6.218, 0.664, 13.762], [6.994, 6.046, 21.267], [8.786, 2.445, 21.248], [5.123, 1.321, 14.858], [3.317, 5.81, 17.249], [5.703, 2.004, 12.431], [1.841, 7.904, 19.415], [5.708, 9.541, 13.607], [-0.312, 9.126, 17.744], [8.516, 7.582, 16.403], [1.141, 2.586, 21.226], [7.667, 0.735, 14.599], [5.698, 3.85, 18.542], [3.24, 9.776, 18.857], [1.41, 5.862, 21.082], [1.627, 5.687, 18.769], [6.097, 1.235, 10.29], [4.462, 6.903, 16.632], [6.493, 9.504, 21.136], [4.398, 1.478, 18.753], [1.048, 0.21, 14.189], [7.642, 6.199, 18.621], [8.636, 2.608, 18.758], [2.047, 1.359, 14.845]]}, "run_times": ["melt and quench of 2 cells with the learned potential PET-MAD, 64 runs (180 atoms): 3,535 to 6,091 s each on 4 vCPUs (AMD EPYC).", "r²SCAN relaxation, 128 runs (180 atoms): 208 to 1,401 s each on 16 vCPUs (AMD EPYC, Intel Xeon).", "HSE06 single point (180 atoms): 2,008 s on 16 vCPUs (AMD EPYC)."]}